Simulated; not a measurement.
{"series": "on α-cristobalite SiO₂(101) with 4.9 single silanols per nm²: first a precursor of Si binds at O–H and loses H as H₂; and in this step O₃ enters the grafted atom's bond to Me", "what_changes": "the rest of the precursor", "about": "These values are gathered from the members' own records, and the series may have further members that aren't given here. A pair of members is compared in the methods that have both. The methods disagree on it if two put it in opposite orders, each by more than any stated margin, and it's otherwise too close to tell if one is within that margin. Signs are counted likewise. A percentage is null where the mean size is within the margin. Agreement between methods doesn't show that they're right.", "quantities": [{"quantity": "the barrier from the lowest earlier minimum on the surface to the saddle, in eV", "methods_and_checks": ["Plane-wave PAW DFT on slabs in the DFT code, with no zero-point terms. A learned potential proposed the structures, r²SCAN+rVV10 converged them, and any other method is a single point on those. This sort of step hasn't been checked against measurements. Where 17 of our saddles' energies from the gas were set against experiments, mostly for small molecules on silicon and metals, r²SCAN+rVV10 was off by 0.38 eV on average (70% of their mean size), and too low in 16. On the same structures the error was 0.30 eV (55%) in rev-vdW-DF2, 0.28 eV (51%) in RPBE. RPBE has no dispersion term, so can put a state that dispersion binds, as it does a large adsorbed molecule, far too high. The methods' agreement is therefore also counted without it. A value “on a cluster” is a hybrid's on the slab, corrected to the named method on a cluster that is cut from it, and so isn't independent of that hybrid's."], "members": [{"member": "SiH₂Me₂", "note": "Its own record lists a doubt.", "r²SCAN+rVV10": 0.83, "HSE06-D3(BJ)": 1.13, "rev-vdW-DF2": 0.86, "RPBE": 1.0, "ωB97M-V": 1.27}, {"member": "SiH₃Me", "note": "Its own record lists a doubt.", "r²SCAN+rVV10": 0.71, "HSE06-D3(BJ)": 1.04, "rev-vdW-DF2": 0.74, "RPBE": 0.78, "ωB97M-V": 1.25}], "agreement": {"margin": 0.03, "all methods but RPBE": {"on_each_member's_sign": {"agree": 2, "disagree": 0}, "on_each_pair's_order": {"agree": 0, "disagree": 0, "too_close_to_tell": 1}}, "all methods": {"on_each_member's_sign": {"agree": 2, "disagree": 0}, "on_each_pair's_order": {"agree": 0, "disagree": 0, "too_close_to_tell": 1}}, "HSE06-D3(BJ) against r²SCAN+rVV10": {"on_each_member's_sign": {"agree": 2, "disagree": 0}, "on_each_pair's_order": {"agree": 1, "disagree": 0}, "mean_difference": 0.315, "mean_absolute_difference_as_percent_of_the_mean_size": 40.9, "mean_absolute_difference_in_changes_between_members_as_percent_of_their_mean_size": 25.0}, "rev-vdW-DF2 against r²SCAN+rVV10": {"on_each_member's_sign": {"agree": 2, "disagree": 0}, "on_each_pair's_order": {"agree": 1, "disagree": 0}, "mean_difference": 0.03, "mean_absolute_difference_as_percent_of_the_mean_size": 3.9, "mean_absolute_difference_in_changes_between_members_as_percent_of_their_mean_size": 0.0}, "ωB97M-V against r²SCAN+rVV10": {"on_each_member's_sign": {"agree": 2, "disagree": 0}, "on_each_pair's_order": {"agree": 0, "disagree": 0, "too_close_to_tell": 1}, "mean_difference": 0.49, "mean_absolute_difference_as_percent_of_the_mean_size": 63.6, "mean_absolute_difference_in_changes_between_members_as_percent_of_their_mean_size": 83.3}, "RPBE against r²SCAN+rVV10": {"on_each_member's_sign": {"agree": 2, "disagree": 0}, "on_each_pair's_order": {"agree": 1, "disagree": 0}, "mean_difference": 0.12, "mean_absolute_difference_as_percent_of_the_mean_size": 15.6, "mean_absolute_difference_in_changes_between_members_as_percent_of_their_mean_size": 83.3}}}, {"quantity": "the largest rise on the whole way from the reactants to the products, any desorption included, in eV", "methods_and_checks": ["Plane-wave PAW DFT on slabs in the DFT code, with no zero-point terms. A learned potential proposed the structures, r²SCAN+rVV10 converged them, and any other method is a single point on those. This sort of step hasn't been checked against measurements. Where 17 of our saddles' energies from the gas were set against experiments, mostly for small molecules on silicon and metals, r²SCAN+rVV10 was off by 0.38 eV on average (70% of their mean size), and too low in 16. On the same structures the error was 0.30 eV (55%) in rev-vdW-DF2, 0.28 eV (51%) in RPBE. RPBE has no dispersion term, so can put a state that dispersion binds, as it does a large adsorbed molecule, far too high. The methods' agreement is therefore also counted without it. A value “on a cluster” is a hybrid's on the slab, corrected to the named method on a cluster that is cut from it, and so isn't independent of that hybrid's."], "members": [{"member": "SiH₂Me₂", "note": "Its own record lists a doubt.", "r²SCAN+rVV10": 0.83, "HSE06-D3(BJ)": 1.13, "rev-vdW-DF2": 0.86, "RPBE": 1.09, "ωB97M-V": 1.27}, {"member": "SiH₃Me", "note": "Its own record lists a doubt.", "r²SCAN+rVV10": 0.71, "HSE06-D3(BJ)": 1.04, "rev-vdW-DF2": 0.74, "RPBE": 0.92, "ωB97M-V": 1.25}], "agreement": {"margin": 0.03, "all methods but RPBE": {"on_each_member's_sign": {"agree": 2, "disagree": 0}, "on_each_pair's_order": {"agree": 0, "disagree": 0, "too_close_to_tell": 1}}, "all methods": {"on_each_member's_sign": {"agree": 2, "disagree": 0}, "on_each_pair's_order": {"agree": 0, "disagree": 0, "too_close_to_tell": 1}}, "HSE06-D3(BJ) against r²SCAN+rVV10": {"on_each_member's_sign": {"agree": 2, "disagree": 0}, "on_each_pair's_order": {"agree": 1, "disagree": 0}, "mean_difference": 0.315, "mean_absolute_difference_as_percent_of_the_mean_size": 40.9, "mean_absolute_difference_in_changes_between_members_as_percent_of_their_mean_size": 25.0}, "rev-vdW-DF2 against r²SCAN+rVV10": {"on_each_member's_sign": {"agree": 2, "disagree": 0}, "on_each_pair's_order": {"agree": 1, "disagree": 0}, "mean_difference": 0.03, "mean_absolute_difference_as_percent_of_the_mean_size": 3.9, "mean_absolute_difference_in_changes_between_members_as_percent_of_their_mean_size": 0.0}, "ωB97M-V against r²SCAN+rVV10": {"on_each_member's_sign": {"agree": 2, "disagree": 0}, "on_each_pair's_order": {"agree": 0, "disagree": 0, "too_close_to_tell": 1}, "mean_difference": 0.49, "mean_absolute_difference_as_percent_of_the_mean_size": 63.6, "mean_absolute_difference_in_changes_between_members_as_percent_of_their_mean_size": 83.3}, "RPBE against r²SCAN+rVV10": {"on_each_member's_sign": {"agree": 2, "disagree": 0}, "on_each_pair's_order": {"agree": 1, "disagree": 0}, "mean_difference": 0.235, "mean_absolute_difference_as_percent_of_the_mean_size": 30.5, "mean_absolute_difference_in_changes_between_members_as_percent_of_their_mean_size": 41.7}}}, {"quantity": "the saddle's energy from the gas, in eV", "methods_and_checks": ["Plane-wave PAW DFT on slabs in the DFT code, with no zero-point terms. A learned potential proposed the structures, r²SCAN+rVV10 converged them, and any other method is a single point on those. This sort of step hasn't been checked against measurements. Where 17 of our saddles' energies from the gas were set against experiments, mostly for small molecules on silicon and metals, r²SCAN+rVV10 was off by 0.38 eV on average (70% of their mean size), and too low in 16. On the same structures the error was 0.30 eV (55%) in rev-vdW-DF2, 0.28 eV (51%) in RPBE. RPBE has no dispersion term, so can put a state that dispersion binds, as it does a large adsorbed molecule, far too high. The methods' agreement is therefore also counted without it. A value “on a cluster” is a hybrid's on the slab, corrected to the named method on a cluster that is cut from it, and so isn't independent of that hybrid's."], "members": [{"member": "SiH₂Me₂", "note": "Its own record lists a doubt.", "r²SCAN+rVV10": 0.46, "HSE06-D3(BJ)": 0.86, "rev-vdW-DF2": 0.56, "RPBE": 1.09, "ωB97M-V": 0.94}, {"member": "SiH₃Me", "note": "Its own record lists a doubt.", "r²SCAN+rVV10": 0.38, "HSE06-D3(BJ)": 0.82, "rev-vdW-DF2": 0.49, "RPBE": 0.92, "ωB97M-V": 0.96}], "agreement": {"margin": 0.03, "all methods but RPBE": {"on_each_member's_sign": {"agree": 2, "disagree": 0}, "on_each_pair's_order": {"agree": 0, "disagree": 0, "too_close_to_tell": 1}}, "all methods": {"on_each_member's_sign": {"agree": 2, "disagree": 0}, "on_each_pair's_order": {"agree": 0, "disagree": 0, "too_close_to_tell": 1}}, "HSE06-D3(BJ) against r²SCAN+rVV10": {"on_each_member's_sign": {"agree": 2, "disagree": 0}, "on_each_pair's_order": {"agree": 1, "disagree": 0}, "mean_difference": 0.42, "mean_absolute_difference_as_percent_of_the_mean_size": 100.0, "mean_absolute_difference_in_changes_between_members_as_percent_of_their_mean_size": 50.0}, "rev-vdW-DF2 against r²SCAN+rVV10": {"on_each_member's_sign": {"agree": 2, "disagree": 0}, "on_each_pair's_order": {"agree": 1, "disagree": 0}, "mean_difference": 0.105, "mean_absolute_difference_as_percent_of_the_mean_size": 25.0, "mean_absolute_difference_in_changes_between_members_as_percent_of_their_mean_size": 12.5}, "ωB97M-V against r²SCAN+rVV10": {"on_each_member's_sign": {"agree": 2, "disagree": 0}, "on_each_pair's_order": {"agree": 0, "disagree": 0, "too_close_to_tell": 1}, "mean_difference": 0.53, "mean_absolute_difference_as_percent_of_the_mean_size": 126.2, "mean_absolute_difference_in_changes_between_members_as_percent_of_their_mean_size": 125.0}, "RPBE against r²SCAN+rVV10": {"on_each_member's_sign": {"agree": 2, "disagree": 0}, "on_each_pair's_order": {"agree": 1, "disagree": 0}, "mean_difference": 0.585, "mean_absolute_difference_as_percent_of_the_mean_size": 139.3, "mean_absolute_difference_in_changes_between_members_as_percent_of_their_mean_size": 112.5}}}, {"quantity": "the adsorption energy, in eV", "methods_and_checks": ["Plane-wave PAW DFT on slabs in the DFT code, with no zero-point terms. A learned potential proposed the structures, r²SCAN+rVV10 converged them, and any other method is a single point on those. This sort of step hasn't been checked against measurements. Where 17 of our saddles' energies from the gas were set against experiments, mostly for small molecules on silicon and metals, r²SCAN+rVV10 was off by 0.38 eV on average (70% of their mean size), and too low in 16. On the same structures the error was 0.30 eV (55%) in rev-vdW-DF2, 0.28 eV (51%) in RPBE. RPBE has no dispersion term, so can put a state that dispersion binds, as it does a large adsorbed molecule, far too high. The methods' agreement is therefore also counted without it. A value “on a cluster” is a hybrid's on the slab, corrected to the named method on a cluster that is cut from it, and so isn't independent of that hybrid's."], "members": [{"member": "SiH₂Me₂", "note": "Its own record lists a doubt.", "r²SCAN+rVV10": -0.38, "HSE06-D3(BJ)": -0.27, "rev-vdW-DF2": -0.3, "RPBE": 0.08, "ωB97M-V": -0.33}, {"member": "SiH₃Me", "note": "Its own record lists a doubt.", "r²SCAN+rVV10": -0.33, "HSE06-D3(BJ)": -0.22, "rev-vdW-DF2": -0.25, "RPBE": 0.15, "ωB97M-V": -0.29}], "agreement": {"margin": 0.03, "all methods but RPBE": {"on_each_member's_sign": {"agree": 2, "disagree": 0}, "on_each_pair's_order": {"agree": 1, "disagree": 0}}, "all methods": {"on_each_member's_sign": {"agree": 0, "disagree": 2}, "on_each_pair's_order": {"agree": 1, "disagree": 0}}, "HSE06-D3(BJ) against r²SCAN+rVV10": {"on_each_member's_sign": {"agree": 2, "disagree": 0}, "on_each_pair's_order": {"agree": 1, "disagree": 0}, "mean_difference": 0.11, "mean_absolute_difference_as_percent_of_the_mean_size": 31.0, "mean_absolute_difference_in_changes_between_members_as_percent_of_their_mean_size": 0.0}, "rev-vdW-DF2 against r²SCAN+rVV10": {"on_each_member's_sign": {"agree": 2, "disagree": 0}, "on_each_pair's_order": {"agree": 1, "disagree": 0}, "mean_difference": 0.08, "mean_absolute_difference_as_percent_of_the_mean_size": 22.5, "mean_absolute_difference_in_changes_between_members_as_percent_of_their_mean_size": 0.0}, "ωB97M-V against r²SCAN+rVV10": {"on_each_member's_sign": {"agree": 2, "disagree": 0}, "on_each_pair's_order": {"agree": 1, "disagree": 0}, "mean_difference": 0.045, "mean_absolute_difference_as_percent_of_the_mean_size": 12.7, "mean_absolute_difference_in_changes_between_members_as_percent_of_their_mean_size": 20.0}, "RPBE against r²SCAN+rVV10": {"on_each_member's_sign": {"agree": 0, "disagree": 2}, "on_each_pair's_order": {"agree": 1, "disagree": 0}, "mean_difference": 0.47, "mean_absolute_difference_as_percent_of_the_mean_size": 132.4, "mean_absolute_difference_in_changes_between_members_as_percent_of_their_mean_size": 40.0}}}, {"quantity": "the reaction energy, in eV", "methods_and_checks": ["Plane-wave PAW DFT on slabs in the DFT code, with no zero-point terms. A learned potential proposed the structures, r²SCAN+rVV10 converged them, and any other method is a single point on those. This sort of step hasn't been checked against measurements. Where 17 of our saddles' energies from the gas were set against experiments, mostly for small molecules on silicon and metals, r²SCAN+rVV10 was off by 0.38 eV on average (70% of their mean size), and too low in 16. On the same structures the error was 0.30 eV (55%) in rev-vdW-DF2, 0.28 eV (51%) in RPBE. RPBE has no dispersion term, so can put a state that dispersion binds, as it does a large adsorbed molecule, far too high. The methods' agreement is therefore also counted without it. A value “on a cluster” is a hybrid's on the slab, corrected to the named method on a cluster that is cut from it, and so isn't independent of that hybrid's."], "members": [{"member": "SiH₂Me₂", "note": "Its own record lists a doubt.", "r²SCAN+rVV10": -3.2, "HSE06-D3(BJ)": -3.11, "rev-vdW-DF2": -2.89, "RPBE": -2.15, "ωB97M-V": -3.39}, {"member": "SiH₃Me", "note": "Its own record lists a doubt.", "r²SCAN+rVV10": -3.05, "HSE06-D3(BJ)": -2.97, "rev-vdW-DF2": -2.75, "RPBE": -2.09, "ωB97M-V": -3.27}], "agreement": {"margin": 0.03, "all methods but RPBE": {"on_each_member's_sign": {"agree": 2, "disagree": 0}, "on_each_pair's_order": {"agree": 1, "disagree": 0}}, "all methods": {"on_each_member's_sign": {"agree": 2, "disagree": 0}, "on_each_pair's_order": {"agree": 1, "disagree": 0}}, "HSE06-D3(BJ) against r²SCAN+rVV10": {"on_each_member's_sign": {"agree": 2, "disagree": 0}, "on_each_pair's_order": {"agree": 1, "disagree": 0}, "mean_difference": 0.085, "mean_absolute_difference_as_percent_of_the_mean_size": 2.7, "mean_absolute_difference_in_changes_between_members_as_percent_of_their_mean_size": 6.7}, "rev-vdW-DF2 against r²SCAN+rVV10": {"on_each_member's_sign": {"agree": 2, "disagree": 0}, "on_each_pair's_order": {"agree": 1, "disagree": 0}, "mean_difference": 0.305, "mean_absolute_difference_as_percent_of_the_mean_size": 9.8, "mean_absolute_difference_in_changes_between_members_as_percent_of_their_mean_size": 6.7}, "ωB97M-V against r²SCAN+rVV10": {"on_each_member's_sign": {"agree": 2, "disagree": 0}, "on_each_pair's_order": {"agree": 1, "disagree": 0}, "mean_difference": -0.205, "mean_absolute_difference_as_percent_of_the_mean_size": 6.6, "mean_absolute_difference_in_changes_between_members_as_percent_of_their_mean_size": 20.0}, "RPBE against r²SCAN+rVV10": {"on_each_member's_sign": {"agree": 2, "disagree": 0}, "on_each_pair's_order": {"agree": 1, "disagree": 0}, "mean_difference": 1.01, "mean_absolute_difference_as_percent_of_the_mean_size": 32.2, "mean_absolute_difference_in_changes_between_members_as_percent_of_their_mean_size": 60.0}}}]}